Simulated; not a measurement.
{"series": "Wet etching by H₂O₂, as an oxidant, with 2 further water molecules: Si(GeH₃)–GeH₃, with H or OH on the centre", "what_changes": "the number of OH groups on the centre", "about": "These values are gathered from the members' own records, and the series may have further members that aren't given here. A pair of members is compared in the methods that have both. The methods disagree on it if two put it in opposite orders, each by more than any stated margin, and it's otherwise too close to tell if one is within that margin. Signs are counted likewise. A percentage is null where the mean size is within the margin. Agreement between methods doesn't show that they're right.", "quantities": [{"quantity": "the free-energy barrier at 25 °C, in kJ/mol, as the largest rise from the separate reactants, their complex or an intermediate", "methods_and_checks": ["Each cluster is a free molecule, whose name gives the bond that breaks after a dash, or as atoms 1 and 2 of its SMILES, and one step's rate isn't a film's etch rate. The functionals' values are def2-TZVPD single points by PySCF 2.15.1, in SMD water unless another continuum is named, on B3LYP-D4's structures, which a learned potential proposed, and with B3LYP-D4's vibrations. Any CCSD(T) is Psi4 1.11's DLPNO, with MP2's correction to the basis limit and ωB97M-V's solvation. The separate reactants are the cluster alone, and the etchant with its waters, each at 1 mol/L but for water, which is pure. Every method's barrier is along the path whose top is the lowest found by ωB97M-V, though it may start from a minimum beside that path, and every method's highest free energy is on that same path, which needn't be the lowest by the other methods. These calculations missed their check against measurements. ωB97M-V's barriers are 13 kJ/mol (17%) off on average for molecules in water, and order 49 of 53 clearly different pairs rightly, but its differences are about as far off as the measured ones are large. Against films' etch rates it's 27 kJ/mol (30%) off for Si, Ge and their compounds, and 44 (54%) too low for metals' oxides. It orders only 24 of 35 clear pairs of films rightly, and wrongly makes nitride faster than silica in dilute HF, and Ge slower than Si in H₂O₂.", "In our oxidations by peroxides, ωB97M-V is on average 14 kJ/mol (about 12% of the barrier) above CCSD(T) at 100 highest saddles whose O–O is over 1.7 Å, by up to 49, but on average level with it at 292 shorter ones. So a barrier with a long O–O is probably too high, and its choice between two mechanisms with unlike O–O lengths is unreliable.", "The products' complex is the lowest oxidised form that was found, which may lie further steps beyond the last saddle."], "members": [{"member": "SiH₂(GeH₃)–GeH₃", "note": "Oxidation in several steps.", "ωB97M-V": 137.1, "PBE0-D3(BJ)": 122.8, "LC-ωPBE-D3(BJ)": 158.5, "ωB97M-V in C-PCM": 142.2}, {"member": "Si(GeH₃)(OH)₂–GeH₃", "note": "Oxidation in several steps. Its record lists a doubt.", "ωB97M-V": 108.2, "LC-ωPBE-D3(BJ)": 114.6, "ωB97M-V in C-PCM": 107.6}]}, {"quantity": "the path's highest free energy above the separate reactants at 25 °C, in kJ/mol", "methods_and_checks": ["Each cluster is a free molecule, whose name gives the bond that breaks after a dash, or as atoms 1 and 2 of its SMILES, and one step's rate isn't a film's etch rate. The functionals' values are def2-TZVPD single points by PySCF 2.15.1, in SMD water unless another continuum is named, on B3LYP-D4's structures, which a learned potential proposed, and with B3LYP-D4's vibrations. Any CCSD(T) is Psi4 1.11's DLPNO, with MP2's correction to the basis limit and ωB97M-V's solvation. The separate reactants are the cluster alone, and the etchant with its waters, each at 1 mol/L but for water, which is pure. Every method's barrier is along the path whose top is the lowest found by ωB97M-V, though it may start from a minimum beside that path, and every method's highest free energy is on that same path, which needn't be the lowest by the other methods. These calculations missed their check against measurements. ωB97M-V's barriers are 13 kJ/mol (17%) off on average for molecules in water, and order 49 of 53 clearly different pairs rightly, but its differences are about as far off as the measured ones are large. Against films' etch rates it's 27 kJ/mol (30%) off for Si, Ge and their compounds, and 44 (54%) too low for metals' oxides. It orders only 24 of 35 clear pairs of films rightly, and wrongly makes nitride faster than silica in dilute HF, and Ge slower than Si in H₂O₂.", "In our oxidations by peroxides, ωB97M-V is on average 14 kJ/mol (about 12% of the barrier) above CCSD(T) at 100 highest saddles whose O–O is over 1.7 Å, by up to 49, but on average level with it at 292 shorter ones. So a barrier with a long O–O is probably too high, and its choice between two mechanisms with unlike O–O lengths is unreliable.", "The products' complex is the lowest oxidised form that was found, which may lie further steps beyond the last saddle."], "members": [{"member": "SiH₂(GeH₃)–GeH₃", "ωB97M-V": 137.1, "PBE0-D3(BJ)": 122.8, "LC-ωPBE-D3(BJ)": 158.5, "ωB97M-V in C-PCM": 142.2}, {"member": "Si(GeH₃)(OH)₂–GeH₃", "ωB97M-V": 108.2, "LC-ωPBE-D3(BJ)": 114.6, "ωB97M-V in C-PCM": 107.6}]}, {"quantity": "the free energy of the whole reaction with the neutral reagent, between separate molecules with no explicit water at 25 °C, in kJ/mol", "methods_and_checks": ["Each cluster is a free molecule, whose name gives the bond that breaks after a dash, or as atoms 1 and 2 of its SMILES, and one step's rate isn't a film's etch rate. The functionals' values are def2-TZVPD single points by PySCF 2.15.1, in SMD water unless another continuum is named, on B3LYP-D4's structures, which a learned potential proposed, and with B3LYP-D4's vibrations. Any CCSD(T) is Psi4 1.11's DLPNO, with MP2's correction to the basis limit and ωB97M-V's solvation. The separate reactants are the cluster alone, and the etchant with its waters, each at 1 mol/L but for water, which is pure.", "Against eight measured equilibria, ωB97M-V's net reactions are 28 kJ/mol (109%) too favourable for the four in which HF replaces a borate's OH, and 6 (47%) off on average for the rest."], "members": [{"member": "SiH₂(GeH₃)–GeH₃", "ωB97M-V": -418.2, "PBE0-D3(BJ)": -396.6, "r²SCAN-D4": -407.6, "LC-ωPBE-D3(BJ)": -411.7, "CCSD(T)": -424.5, "ωB97M-V in C-PCM": -415.4}, {"member": "Si(GeH₃)(OH)₂–GeH₃", "ωB97M-V": -470.1, "PBE0-D3(BJ)": -449.2, "r²SCAN-D4": -461.9, "LC-ωPBE-D3(BJ)": -463.4, "CCSD(T)": -476.9, "ωB97M-V in C-PCM": -467.3}], "agreement": {"margin": 4.0, "all methods": {"on_each_member's_sign": {"agree": 2, "disagree": 0}, "on_each_pair's_order": {"agree": 1, "disagree": 0}}, "PBE0-D3(BJ) against ωB97M-V": {"on_each_member's_sign": {"agree": 2, "disagree": 0}, "on_each_pair's_order": {"agree": 1, "disagree": 0}, "mean_difference": 21.2, "mean_absolute_difference_as_percent_of_the_mean_size": 4.8, "mean_absolute_difference_in_changes_between_members_as_percent_of_their_mean_size": 1.3}, "r²SCAN-D4 against ωB97M-V": {"on_each_member's_sign": {"agree": 2, "disagree": 0}, "on_each_pair's_order": {"agree": 1, "disagree": 0}, "mean_difference": 9.4, "mean_absolute_difference_as_percent_of_the_mean_size": 2.1, "mean_absolute_difference_in_changes_between_members_as_percent_of_their_mean_size": 4.6}, "LC-ωPBE-D3(BJ) against ωB97M-V": {"on_each_member's_sign": {"agree": 2, "disagree": 0}, "on_each_pair's_order": {"agree": 1, "disagree": 0}, "mean_difference": 6.6, "mean_absolute_difference_as_percent_of_the_mean_size": 1.5, "mean_absolute_difference_in_changes_between_members_as_percent_of_their_mean_size": 0.4}, "CCSD(T) against ωB97M-V": {"on_each_member's_sign": {"agree": 2, "disagree": 0}, "on_each_pair's_order": {"agree": 1, "disagree": 0}, "mean_difference": -6.55, "mean_absolute_difference_as_percent_of_the_mean_size": 1.5, "mean_absolute_difference_in_changes_between_members_as_percent_of_their_mean_size": 1.0}, "ωB97M-V in C-PCM against ωB97M-V": {"on_each_member's_sign": {"agree": 2, "disagree": 0}, "on_each_pair's_order": {"agree": 1, "disagree": 0}, "mean_difference": 2.8, "mean_absolute_difference_as_percent_of_the_mean_size": 0.6, "mean_absolute_difference_in_changes_between_members_as_percent_of_their_mean_size": 0.0}}}]}